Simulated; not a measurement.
{"series": "the O vacancy in a stack of Al₂O₃/SiO₂ on Si(001), by its depth at interface 4, the lower (001) face of Si under SiO₂", "what_changes": "its depth, and with it the local bonds and strain, and the potential of any built-in field, which in a glass is an accident of this small cell", "about": "These values are gathered from the members' own records, and the series may have further members that aren't given here. A pair of members is compared in the methods that have both. The methods disagree on it if two put it in opposite orders, each by more than any stated margin, and it's otherwise too close to tell if one is within that margin. Signs are counted likewise. A percentage is null where the mean size is within the margin. Agreement between methods doesn't show that they're right.", "quantities": [{"quantity": "the level +2/+1, in eV over the valence edge of Si", "methods_and_checks": ["Plane-wave PAW DFT, with waves that fade out about a cutoff of 510 eV and end at 561, the one k-point (¼, ¼, ¼) and 0.01 eV of Gaussian smearing. The meta-GGA r²SCAN and the screened hybrid HSE06 each relaxed all the atoms, at a fixed lattice. Each cell is a periodic stack of 200 to 350 atoms or so, and a charge's images are corrected for in a model of layered dielectrics. Each charge has the lowest form that a search found near that site with the charge kept at the defect. Where a level lies outside the stack's gap, one of its charges is only metastable, and may lie several eV over a form that gives its carrier to the bands. A layer's band edges are calculated apart, in the same functional on a k-mesh, and lined up by the potential at its inner atoms. They are the bulk material's, and lack a thin layer's confinement, though a monolayer's are those of the lone sheet. A crystal's have r²SCAN's shift from spin–orbit coupling, which nothing else has, and a glass's lie in the tails of its bands. Against 10 measured levels of dangling bonds at Si and SiC under SiO₂, HSE06 was 0.58 eV off on average (28% of the gap). That failed our check, as it did no better between like cases than predicting no change. On Si its +1/0 levels were on average 0.31 eV too low (28%), and its 0/−1 levels 0.13 eV too high (12%). On SiC those of a C adatom over a second-layer C, which may not be the measured centre, were 2.01 eV too high (62%). Against 46 measured levels of main-group defects in bulk crystals, placed in the middle of such stacks' channels, HSE06 gave a value for 43, and was 0.13 eV off on average (7% of the gap). That missed our marks, but beat predicting no change between like cases. Against 24 measured levels of transition metals placed likewise, HSE06 was 0.18 eV off on average (13% of the gap). That passed our check. Against 9 measured levels in insulators, which are less surely assigned, HSE06 gave a value for 7, and was 0.54 eV off on average (8% of the insulator's calculated gap), mostly too low. That missed our marks, but beat predicting no change between like cases. Against 36 measured valence offsets at insulators, HSE06 was 0.73 eV off on average (36% of their size), mostly too low. That missed our marks, but beat predicting no change between like cases. HSE06's isotropic hyperfine couplings were a median of 22% from 9 measured ones. That missed our marks, but beat predicting no change between like cases. No vacancy was annealed. An ionic glass can close up around an ionised one, so charge +2 may reach lower forms, which would raise its levels. In two bulk cells of amorphous IGZO, anneals gained 0.5 to 0.9 eV, though much of that may have been the glass's own ageing."], "members": [{"member": "2.2 Å into the amorphous SiO₂ from interface 3, the second interface of SiO₂ with Al₂O₃ (at O254, which was bonded to one Al and one Si)", "note": "In HSE06 these two charges are never the lowest together.", "HSE06": 0.03, "HISS": 0.14, "TASK": -0.38}, {"member": "2.6 Å into the amorphous SiO₂ from interface 4, the lower (001) face of Si under SiO₂ (at O135, which was bonded to two Si)", "note": "In HSE06 these two charges are never the lowest together. In HSE06's charge +2 and +1 a neighbouring H has moved into the vacant site and left its own, which makes another defect. So a level between such a charge and another joins two different defects. In HSE06's charge +2 and +1 one of the stack's own H atoms has left its bond (Si8–H118), which makes another defect. Its energy and levels include that reaction.", "HSE06": 0.27, "TASK": -0.04, "r²SCAN": -0.01}, {"member": "1.4 Å into the amorphous SiO₂ from interface 4, the lower (001) face of Si under SiO₂ (at O117, which was bonded to two Si)", "note": "In HSE06 these two charges are never the lowest together. In HSE06's charge +2 the stack has rebonded well beyond the defect, and an atom over 5 Å away has moved by over 1 Å. Its energy and levels include that rearrangement.", "TASK": 0.09, "r²SCAN": -0.1}, {"member": "0.9 Å into the amorphous SiO₂ from interface 4, the lower (001) face of Si under SiO₂ (at O115, which was bonded to two Si)", "note": "In HSE06 these two charges are never the lowest together. In HSE06's charge +2 and +1 the stack has rebonded well beyond the defect, and an atom over 5 Å away has moved by over 1 Å. Its energy and levels include that rearrangement. A cell of twice the area moves HSE06's energy of charge +1 by -0.18 eV, so the values aren't converged to better than that.", "HISS": 0.4, "TASK": 0.01, "r²SCAN": 0.05}, {"member": "0.6 Å into the amorphous SiO₂ from interface 4, the lower (001) face of Si under SiO₂ (at O114, which was bonded to two Si)", "note": "In HSE06 these two charges are never the lowest together.", "HSE06": 0.3, "TASK": -0.1, "r²SCAN": 0.02}]}, {"quantity": "the level +2/0, in eV over the valence edge of Si", "methods_and_checks": ["Plane-wave PAW DFT, with waves that fade out about a cutoff of 510 eV and end at 561, the one k-point (¼, ¼, ¼) and 0.01 eV of Gaussian smearing. The meta-GGA r²SCAN and the screened hybrid HSE06 each relaxed all the atoms, at a fixed lattice. Each cell is a periodic stack of 200 to 350 atoms or so, and a charge's images are corrected for in a model of layered dielectrics. Each charge has the lowest form that a search found near that site with the charge kept at the defect. Where a level lies outside the stack's gap, one of its charges is only metastable, and may lie several eV over a form that gives its carrier to the bands. A layer's band edges are calculated apart, in the same functional on a k-mesh, and lined up by the potential at its inner atoms. They are the bulk material's, and lack a thin layer's confinement, though a monolayer's are those of the lone sheet. A crystal's have r²SCAN's shift from spin–orbit coupling, which nothing else has, and a glass's lie in the tails of its bands. Against 10 measured levels of dangling bonds at Si and SiC under SiO₂, HSE06 was 0.58 eV off on average (28% of the gap). That failed our check, as it did no better between like cases than predicting no change. On Si its +1/0 levels were on average 0.31 eV too low (28%), and its 0/−1 levels 0.13 eV too high (12%). On SiC those of a C adatom over a second-layer C, which may not be the measured centre, were 2.01 eV too high (62%). Against 46 measured levels of main-group defects in bulk crystals, placed in the middle of such stacks' channels, HSE06 gave a value for 43, and was 0.13 eV off on average (7% of the gap). That missed our marks, but beat predicting no change between like cases. Against 24 measured levels of transition metals placed likewise, HSE06 was 0.18 eV off on average (13% of the gap). That passed our check. Against 9 measured levels in insulators, which are less surely assigned, HSE06 gave a value for 7, and was 0.54 eV off on average (8% of the insulator's calculated gap), mostly too low. That missed our marks, but beat predicting no change between like cases. Against 36 measured valence offsets at insulators, HSE06 was 0.73 eV off on average (36% of their size), mostly too low. That missed our marks, but beat predicting no change between like cases. HSE06's isotropic hyperfine couplings were a median of 22% from 9 measured ones. That missed our marks, but beat predicting no change between like cases. No vacancy was annealed. An ionic glass can close up around an ionised one, so charge +2 may reach lower forms, which would raise its levels. In two bulk cells of amorphous IGZO, anneals gained 0.5 to 0.9 eV, though much of that may have been the glass's own ageing."], "members": [{"member": "2.2 Å into the amorphous SiO₂ from interface 3, the second interface of SiO₂ with Al₂O₃ (at O254, which was bonded to one Al and one Si)", "HSE06": -0.64, "HISS": -0.55, "TASK": -0.93}, {"member": "2.6 Å into the amorphous SiO₂ from interface 4, the lower (001) face of Si under SiO₂ (at O135, which was bonded to two Si)", "note": "In HSE06's charge +2 and +1 a neighbouring H has moved into the vacant site and left its own, which makes another defect. So a level between such a charge and another joins two different defects. In HSE06's charge +2 and +1 one of the stack's own H atoms has left its bond (Si8–H118), which makes another defect. Its energy and levels include that reaction.", "HSE06": -0.2, "HISS": -0.03, "TASK": -0.54, "r²SCAN": -0.43}, {"member": "1.4 Å into the amorphous SiO₂ from interface 4, the lower (001) face of Si under SiO₂ (at O117, which was bonded to two Si)", "note": "In HSE06's charge +2 the stack has rebonded well beyond the defect, and an atom over 5 Å away has moved by over 1 Å. Its energy and levels include that rearrangement.", "HSE06": -0.16, "HISS": 0.09, "TASK": -0.65, "r²SCAN": -0.44}, {"member": "0.9 Å into the amorphous SiO₂ from interface 4, the lower (001) face of Si under SiO₂ (at O115, which was bonded to two Si)", "note": "In HSE06's charge +2 and +1 the stack has rebonded well beyond the defect, and an atom over 5 Å away has moved by over 1 Å. Its energy and levels include that rearrangement. A cell of twice the area moves HSE06's energy of charge +1 by -0.18 eV, so the values aren't converged to better than that.", "HSE06": -0.79, "HISS": -0.58, "TASK": -1.32, "r²SCAN": -1.07}, {"member": "0.6 Å into the amorphous SiO₂ from interface 4, the lower (001) face of Si under SiO₂ (at O114, which was bonded to two Si)", "HSE06": -0.5, "HISS": -0.35, "TASK": -0.73, "r²SCAN": -0.69}], "agreement": {"margin": 0.05, "HISS against HSE06": {"on_each_member's_sign": {"agree": 3, "disagree": 1, "too_close_to_tell": 1}, "on_each_pair's_order": {"agree": 8, "disagree": 0, "too_close_to_tell": 2}, "mean_difference": 0.174, "mean_absolute_difference_as_percent_of_the_mean_size": 38.0, "mean_absolute_difference_in_changes_between_members_as_percent_of_their_mean_size": 22.4}, "TASK against HSE06": {"on_each_member's_sign": {"agree": 5, "disagree": 0}, "on_each_pair's_order": {"agree": 9, "disagree": 0, "too_close_to_tell": 1}, "mean_difference": -0.376, "mean_absolute_difference_as_percent_of_the_mean_size": 82.1, "mean_absolute_difference_in_changes_between_members_as_percent_of_their_mean_size": 47.1}, "r²SCAN against HSE06": {"on_each_member's_sign": {"agree": 4, "disagree": 0}, "on_each_pair's_order": {"agree": 5, "disagree": 0, "too_close_to_tell": 1}, "mean_difference": -0.245, "mean_absolute_difference_as_percent_of_the_mean_size": 59.4, "mean_absolute_difference_in_changes_between_members_as_percent_of_their_mean_size": 14.6}}}, {"quantity": "the level +1/0, in eV over the valence edge of Si", "methods_and_checks": ["Plane-wave PAW DFT, with waves that fade out about a cutoff of 510 eV and end at 561, the one k-point (¼, ¼, ¼) and 0.01 eV of Gaussian smearing. The meta-GGA r²SCAN and the screened hybrid HSE06 each relaxed all the atoms, at a fixed lattice. Each cell is a periodic stack of 200 to 350 atoms or so, and a charge's images are corrected for in a model of layered dielectrics. Each charge has the lowest form that a search found near that site with the charge kept at the defect. Where a level lies outside the stack's gap, one of its charges is only metastable, and may lie several eV over a form that gives its carrier to the bands. A layer's band edges are calculated apart, in the same functional on a k-mesh, and lined up by the potential at its inner atoms. They are the bulk material's, and lack a thin layer's confinement, though a monolayer's are those of the lone sheet. A crystal's have r²SCAN's shift from spin–orbit coupling, which nothing else has, and a glass's lie in the tails of its bands. Against 10 measured levels of dangling bonds at Si and SiC under SiO₂, HSE06 was 0.58 eV off on average (28% of the gap). That failed our check, as it did no better between like cases than predicting no change. On Si its +1/0 levels were on average 0.31 eV too low (28%), and its 0/−1 levels 0.13 eV too high (12%). On SiC those of a C adatom over a second-layer C, which may not be the measured centre, were 2.01 eV too high (62%). Against 46 measured levels of main-group defects in bulk crystals, placed in the middle of such stacks' channels, HSE06 gave a value for 43, and was 0.13 eV off on average (7% of the gap). That missed our marks, but beat predicting no change between like cases. Against 24 measured levels of transition metals placed likewise, HSE06 was 0.18 eV off on average (13% of the gap). That passed our check. Against 9 measured levels in insulators, which are less surely assigned, HSE06 gave a value for 7, and was 0.54 eV off on average (8% of the insulator's calculated gap), mostly too low. That missed our marks, but beat predicting no change between like cases. Against 36 measured valence offsets at insulators, HSE06 was 0.73 eV off on average (36% of their size), mostly too low. That missed our marks, but beat predicting no change between like cases. HSE06's isotropic hyperfine couplings were a median of 22% from 9 measured ones. That missed our marks, but beat predicting no change between like cases. No vacancy was annealed. An ionic glass can close up around an ionised one, so charge +2 may reach lower forms, which would raise its levels. In two bulk cells of amorphous IGZO, anneals gained 0.5 to 0.9 eV, though much of that may have been the glass's own ageing."], "members": [{"member": "2.2 Å into the amorphous SiO₂ from interface 3, the second interface of SiO₂ with Al₂O₃ (at O254, which was bonded to one Al and one Si)", "note": "In HSE06 these two charges are never the lowest together.", "HSE06": -1.32, "HISS": -1.23, "TASK": -1.48, "r²SCAN": -1.48}, {"member": "2.6 Å into the amorphous SiO₂ from interface 4, the lower (001) face of Si under SiO₂ (at O135, which was bonded to two Si)", "note": "In HSE06 these two charges are never the lowest together. In HSE06's charge +2 and +1 a neighbouring H has moved into the vacant site and left its own, which makes another defect. So a level between such a charge and another joins two different defects. In HSE06's charge +2 and +1 one of the stack's own H atoms has left its bond (Si8–H118), which makes another defect. Its energy and levels include that reaction.", "HSE06": -0.66, "HISS": -0.45, "TASK": -1.04, "r²SCAN": -0.84}, {"member": "1.4 Å into the amorphous SiO₂ from interface 4, the lower (001) face of Si under SiO₂ (at O117, which was bonded to two Si)", "note": "In HSE06 these two charges are never the lowest together. In HSE06's charge +2 the stack has rebonded well beyond the defect, and an atom over 5 Å away has moved by over 1 Å. Its energy and levels include that rearrangement.", "HSE06": -0.55, "HISS": -0.19, "TASK": -1.4, "r²SCAN": -0.78}, {"member": "0.9 Å into the amorphous SiO₂ from interface 4, the lower (001) face of Si under SiO₂ (at O115, which was bonded to two Si)", "note": "In HSE06 these two charges are never the lowest together. In HSE06's charge +2 and +1 the stack has rebonded well beyond the defect, and an atom over 5 Å away has moved by over 1 Å. Its energy and levels include that rearrangement. A cell of twice the area moves HSE06's energy of charge +1 by -0.18 eV, so the values aren't converged to better than that.", "HSE06": -1.9, "HISS": -1.56, "TASK": -2.65, "r²SCAN": -2.19}, {"member": "0.6 Å into the amorphous SiO₂ from interface 4, the lower (001) face of Si under SiO₂ (at O114, which was bonded to two Si)", "note": "In HSE06 these two charges are never the lowest together.", "HSE06": -1.29, "HISS": -1.09, "TASK": -1.36, "r²SCAN": -1.41}], "agreement": {"margin": 0.05, "HISS against HSE06": {"on_each_member's_sign": {"agree": 5, "disagree": 0}, "on_each_pair's_order": {"agree": 9, "disagree": 0, "too_close_to_tell": 1}, "mean_absolute_difference_as_percent_of_the_mean_size": 21.0, "mean_absolute_difference_in_changes_between_members_as_percent_of_their_mean_size": 20.2}, "TASK against HSE06": {"on_each_member's_sign": {"agree": 5, "disagree": 0}, "on_each_pair's_order": {"agree": 7, "disagree": 1, "too_close_to_tell": 2}, "mean_difference": -0.442, "mean_absolute_difference_as_percent_of_the_mean_size": 38.6, "mean_absolute_difference_in_changes_between_members_as_percent_of_their_mean_size": 64.0}, "r²SCAN against HSE06": {"on_each_member's_sign": {"agree": 5, "disagree": 0}, "on_each_pair's_order": {"agree": 9, "disagree": 0, "too_close_to_tell": 1}, "mean_difference": -0.196, "mean_absolute_difference_as_percent_of_the_mean_size": 17.1, "mean_absolute_difference_in_changes_between_members_as_percent_of_their_mean_size": 12.2}}}, {"quantity": "the formation energy of charge +2, in eV, with atoms exchanged with their elements and the Fermi level at the valence edge of Si", "methods_and_checks": ["Plane-wave PAW DFT, with waves that fade out about a cutoff of 510 eV and end at 561, the one k-point (¼, ¼, ¼) and 0.01 eV of Gaussian smearing. The meta-GGA r²SCAN and the screened hybrid HSE06 each relaxed all the atoms, at a fixed lattice. Each cell is a periodic stack of 200 to 350 atoms or so, and a charge's images are corrected for in a model of layered dielectrics. Each charge has the lowest form that a search found near that site with the charge kept at the defect. Where a level lies outside the stack's gap, one of its charges is only metastable, and may lie several eV over a form that gives its carrier to the bands. A layer's band edges are calculated apart, in the same functional on a k-mesh, and lined up by the potential at its inner atoms. They are the bulk material's, and lack a thin layer's confinement, though a monolayer's are those of the lone sheet. A crystal's have r²SCAN's shift from spin–orbit coupling, which nothing else has, and a glass's lie in the tails of its bands. Against 10 measured levels of dangling bonds at Si and SiC under SiO₂, HSE06 was 0.58 eV off on average (28% of the gap). That failed our check, as it did no better between like cases than predicting no change. On Si its +1/0 levels were on average 0.31 eV too low (28%), and its 0/−1 levels 0.13 eV too high (12%). On SiC those of a C adatom over a second-layer C, which may not be the measured centre, were 2.01 eV too high (62%). Against 46 measured levels of main-group defects in bulk crystals, placed in the middle of such stacks' channels, HSE06 gave a value for 43, and was 0.13 eV off on average (7% of the gap). That missed our marks, but beat predicting no change between like cases. Against 24 measured levels of transition metals placed likewise, HSE06 was 0.18 eV off on average (13% of the gap). That passed our check. Against 9 measured levels in insulators, which are less surely assigned, HSE06 gave a value for 7, and was 0.54 eV off on average (8% of the insulator's calculated gap), mostly too low. That missed our marks, but beat predicting no change between like cases. Against 36 measured valence offsets at insulators, HSE06 was 0.73 eV off on average (36% of their size), mostly too low. That missed our marks, but beat predicting no change between like cases. HSE06's isotropic hyperfine couplings were a median of 22% from 9 measured ones. That missed our marks, but beat predicting no change between like cases. No vacancy was annealed. An ionic glass can close up around an ionised one, so charge +2 may reach lower forms, which would raise its levels. In two bulk cells of amorphous IGZO, anneals gained 0.5 to 0.9 eV, though much of that may have been the glass's own ageing."], "members": [{"member": "2.2 Å into the amorphous SiO₂ from interface 3, the second interface of SiO₂ with Al₂O₃ (at O254, which was bonded to one Al and one Si)", "HSE06": 6.59, "HISS": 6.8}, {"member": "2.6 Å into the amorphous SiO₂ from interface 4, the lower (001) face of Si under SiO₂ (at O135, which was bonded to two Si)", "note": "In HSE06's charge +2 and +1 a neighbouring H has moved into the vacant site and left its own, which makes another defect. So a level between such a charge and another joins two different defects. In HSE06's charge +2 and +1 one of the stack's own H atoms has left its bond (Si8–H118), which makes another defect. Its energy and levels include that reaction.", "HSE06": 5.9, "HISS": 5.98, "r²SCAN": 6.52}, {"member": "1.4 Å into the amorphous SiO₂ from interface 4, the lower (001) face of Si under SiO₂ (at O117, which was bonded to two Si)", "note": "In HSE06's charge +2 the stack has rebonded well beyond the defect, and an atom over 5 Å away has moved by over 1 Å. Its energy and levels include that rearrangement.", "HSE06": 6.19, "HISS": 6.18, "r²SCAN": 6.85}, {"member": "0.9 Å into the amorphous SiO₂ from interface 4, the lower (001) face of Si under SiO₂ (at O115, which was bonded to two Si)", "note": "In HSE06's charge +2 and +1 the stack has rebonded well beyond the defect, and an atom over 5 Å away has moved by over 1 Å. Its energy and levels include that rearrangement. A cell of twice the area moves HSE06's energy of charge +1 by -0.18 eV, so the values aren't converged to better than that.", "HSE06": 6.73, "HISS": 6.73, "r²SCAN": 7.41}, {"member": "0.6 Å into the amorphous SiO₂ from interface 4, the lower (001) face of Si under SiO₂ (at O114, which was bonded to two Si)", "HSE06": 5.81, "HISS": 5.92, "r²SCAN": 6.35}], "agreement": {"margin": 0.05, "all methods": {"on_each_member's_sign": {"agree": 5, "disagree": 0}, "on_each_pair's_order": {"agree": 9, "disagree": 1}}, "HISS against HSE06": {"on_each_member's_sign": {"agree": 5, "disagree": 0}, "on_each_pair's_order": {"agree": 9, "disagree": 1}, "mean_difference": 0.078, "mean_absolute_difference_as_percent_of_the_mean_size": 1.3, "mean_absolute_difference_in_changes_between_members_as_percent_of_their_mean_size": 21.7}, "r²SCAN against HSE06": {"on_each_member's_sign": {"agree": 4, "disagree": 0}, "on_each_pair's_order": {"agree": 6, "disagree": 0}, "mean_difference": 0.625, "mean_absolute_difference_as_percent_of_the_mean_size": 10.2, "mean_absolute_difference_in_changes_between_members_as_percent_of_their_mean_size": 15.1}}}, {"quantity": "the formation energy of charge +1, in eV, with atoms exchanged with their elements and the Fermi level at the valence edge of Si", "methods_and_checks": ["Plane-wave PAW DFT, with waves that fade out about a cutoff of 510 eV and end at 561, the one k-point (¼, ¼, ¼) and 0.01 eV of Gaussian smearing. The meta-GGA r²SCAN and the screened hybrid HSE06 each relaxed all the atoms, at a fixed lattice. Each cell is a periodic stack of 200 to 350 atoms or so, and a charge's images are corrected for in a model of layered dielectrics. Each charge has the lowest form that a search found near that site with the charge kept at the defect. Where a level lies outside the stack's gap, one of its charges is only metastable, and may lie several eV over a form that gives its carrier to the bands. A layer's band edges are calculated apart, in the same functional on a k-mesh, and lined up by the potential at its inner atoms. They are the bulk material's, and lack a thin layer's confinement, though a monolayer's are those of the lone sheet. A crystal's have r²SCAN's shift from spin–orbit coupling, which nothing else has, and a glass's lie in the tails of its bands. Against 10 measured levels of dangling bonds at Si and SiC under SiO₂, HSE06 was 0.58 eV off on average (28% of the gap). That failed our check, as it did no better between like cases than predicting no change. On Si its +1/0 levels were on average 0.31 eV too low (28%), and its 0/−1 levels 0.13 eV too high (12%). On SiC those of a C adatom over a second-layer C, which may not be the measured centre, were 2.01 eV too high (62%). Against 46 measured levels of main-group defects in bulk crystals, placed in the middle of such stacks' channels, HSE06 gave a value for 43, and was 0.13 eV off on average (7% of the gap). That missed our marks, but beat predicting no change between like cases. Against 24 measured levels of transition metals placed likewise, HSE06 was 0.18 eV off on average (13% of the gap). That passed our check. Against 9 measured levels in insulators, which are less surely assigned, HSE06 gave a value for 7, and was 0.54 eV off on average (8% of the insulator's calculated gap), mostly too low. That missed our marks, but beat predicting no change between like cases. Against 36 measured valence offsets at insulators, HSE06 was 0.73 eV off on average (36% of their size), mostly too low. That missed our marks, but beat predicting no change between like cases. HSE06's isotropic hyperfine couplings were a median of 22% from 9 measured ones. That missed our marks, but beat predicting no change between like cases. No vacancy was annealed. An ionic glass can close up around an ionised one, so charge +2 may reach lower forms, which would raise its levels. In two bulk cells of amorphous IGZO, anneals gained 0.5 to 0.9 eV, though much of that may have been the glass's own ageing."], "members": [{"member": "2.2 Å into the amorphous SiO₂ from interface 3, the second interface of SiO₂ with Al₂O₃ (at O254, which was bonded to one Al and one Si)", "HSE06": 6.61, "HISS": 6.94, "r²SCAN": 6.97}, {"member": "2.6 Å into the amorphous SiO₂ from interface 4, the lower (001) face of Si under SiO₂ (at O135, which was bonded to two Si)", "note": "In HSE06's charge +2 and +1 a neighbouring H has moved into the vacant site and left its own, which makes another defect. So a level between such a charge and another joins two different defects. In HSE06's charge +2 and +1 one of the stack's own H atoms has left its bond (Si8–H118), which makes another defect. Its energy and levels include that reaction.", "HSE06": 6.17, "HISS": 6.37, "r²SCAN": 6.51}, {"member": "1.4 Å into the amorphous SiO₂ from interface 4, the lower (001) face of Si under SiO₂ (at O117, which was bonded to two Si)", "note": "In HSE06's charge +2 the stack has rebonded well beyond the defect, and an atom over 5 Å away has moved by over 1 Å. Its energy and levels include that rearrangement.", "HSE06": 6.42, "HISS": 6.56, "r²SCAN": 6.75}, {"member": "0.9 Å into the amorphous SiO₂ from interface 4, the lower (001) face of Si under SiO₂ (at O115, which was bonded to two Si)", "note": "In HSE06's charge +2 and +1 the stack has rebonded well beyond the defect, and an atom over 5 Å away has moved by over 1 Å. Its energy and levels include that rearrangement. A cell of twice the area moves HSE06's energy of charge +1 by -0.18 eV, so the values aren't converged to better than that.", "HSE06": 7.04, "HISS": 7.13, "r²SCAN": 7.46}, {"member": "0.6 Å into the amorphous SiO₂ from interface 4, the lower (001) face of Si under SiO₂ (at O114, which was bonded to two Si)", "HSE06": 6.1, "HISS": 6.31, "r²SCAN": 6.37}], "agreement": {"margin": 0.05, "all methods": {"on_each_member's_sign": {"agree": 5, "disagree": 0}, "on_each_pair's_order": {"agree": 10, "disagree": 0}}, "HISS against HSE06": {"on_each_member's_sign": {"agree": 5, "disagree": 0}, "on_each_pair's_order": {"agree": 10, "disagree": 0}, "mean_difference": 0.194, "mean_absolute_difference_as_percent_of_the_mean_size": 3.0, "mean_absolute_difference_in_changes_between_members_as_percent_of_their_mean_size": 23.7}, "r²SCAN against HSE06": {"on_each_member's_sign": {"agree": 5, "disagree": 0}, "on_each_pair's_order": {"agree": 10, "disagree": 0}, "mean_difference": 0.344, "mean_absolute_difference_as_percent_of_the_mean_size": 5.3, "mean_absolute_difference_in_changes_between_members_as_percent_of_their_mean_size": 14.2}}}, {"quantity": "the formation energy of charge 0, in eV, with atoms exchanged with their elements", "methods_and_checks": ["Plane-wave PAW DFT, with waves that fade out about a cutoff of 510 eV and end at 561, the one k-point (¼, ¼, ¼) and 0.01 eV of Gaussian smearing. The meta-GGA r²SCAN and the screened hybrid HSE06 each relaxed all the atoms, at a fixed lattice. Each cell is a periodic stack of 200 to 350 atoms or so, and a charge's images are corrected for in a model of layered dielectrics. Each charge has the lowest form that a search found near that site with the charge kept at the defect. Where a level lies outside the stack's gap, one of its charges is only metastable, and may lie several eV over a form that gives its carrier to the bands. A layer's band edges are calculated apart, in the same functional on a k-mesh, and lined up by the potential at its inner atoms. They are the bulk material's, and lack a thin layer's confinement, though a monolayer's are those of the lone sheet. A crystal's have r²SCAN's shift from spin–orbit coupling, which nothing else has, and a glass's lie in the tails of its bands. Against 10 measured levels of dangling bonds at Si and SiC under SiO₂, HSE06 was 0.58 eV off on average (28% of the gap). That failed our check, as it did no better between like cases than predicting no change. On Si its +1/0 levels were on average 0.31 eV too low (28%), and its 0/−1 levels 0.13 eV too high (12%). On SiC those of a C adatom over a second-layer C, which may not be the measured centre, were 2.01 eV too high (62%). Against 46 measured levels of main-group defects in bulk crystals, placed in the middle of such stacks' channels, HSE06 gave a value for 43, and was 0.13 eV off on average (7% of the gap). That missed our marks, but beat predicting no change between like cases. Against 24 measured levels of transition metals placed likewise, HSE06 was 0.18 eV off on average (13% of the gap). That passed our check. Against 9 measured levels in insulators, which are less surely assigned, HSE06 gave a value for 7, and was 0.54 eV off on average (8% of the insulator's calculated gap), mostly too low. That missed our marks, but beat predicting no change between like cases. Against 36 measured valence offsets at insulators, HSE06 was 0.73 eV off on average (36% of their size), mostly too low. That missed our marks, but beat predicting no change between like cases. HSE06's isotropic hyperfine couplings were a median of 22% from 9 measured ones. That missed our marks, but beat predicting no change between like cases. No vacancy was annealed. An ionic glass can close up around an ionised one, so charge +2 may reach lower forms, which would raise its levels. In two bulk cells of amorphous IGZO, anneals gained 0.5 to 0.9 eV, though much of that may have been the glass's own ageing."], "members": [{"member": "2.2 Å into the amorphous SiO₂ from interface 3, the second interface of SiO₂ with Al₂O₃ (at O254, which was bonded to one Al and one Si)", "HSE06": 5.3, "HISS": 5.71, "r²SCAN": 5.49}, {"member": "2.6 Å into the amorphous SiO₂ from interface 4, the lower (001) face of Si under SiO₂ (at O135, which was bonded to two Si)", "note": "In HSE06's charge +2 and +1 a neighbouring H has moved into the vacant site and left its own, which makes another defect. So a level between such a charge and another joins two different defects. In HSE06's charge +2 and +1 one of the stack's own H atoms has left its bond (Si8–H118), which makes another defect. Its energy and levels include that reaction.", "HSE06": 5.5, "HISS": 5.92, "r²SCAN": 5.67}, {"member": "1.4 Å into the amorphous SiO₂ from interface 4, the lower (001) face of Si under SiO₂ (at O117, which was bonded to two Si)", "note": "In HSE06's charge +2 the stack has rebonded well beyond the defect, and an atom over 5 Å away has moved by over 1 Å. Its energy and levels include that rearrangement.", "HSE06": 5.87, "HISS": 6.37, "r²SCAN": 5.98}, {"member": "0.9 Å into the amorphous SiO₂ from interface 4, the lower (001) face of Si under SiO₂ (at O115, which was bonded to two Si)", "note": "In HSE06's charge +2 and +1 the stack has rebonded well beyond the defect, and an atom over 5 Å away has moved by over 1 Å. Its energy and levels include that rearrangement. A cell of twice the area moves HSE06's energy of charge +1 by -0.18 eV, so the values aren't converged to better than that.", "HSE06": 5.15, "HISS": 5.57, "r²SCAN": 5.28}, {"member": "0.6 Å into the amorphous SiO₂ from interface 4, the lower (001) face of Si under SiO₂ (at O114, which was bonded to two Si)", "HSE06": 4.81, "HISS": 5.22, "r²SCAN": 4.96}, {"member": "0.0 Å into the amorphous SiO₂ from interface 4, the lower (001) face of Si under SiO₂ (at O108, which was bonded to two Si)", "HSE06": 4.51, "HISS": 4.88, "r²SCAN": 4.68}], "agreement": {"margin": 0.05, "all methods": {"on_each_member's_sign": {"agree": 6, "disagree": 0}, "on_each_pair's_order": {"agree": 15, "disagree": 0}}, "HISS against HSE06": {"on_each_member's_sign": {"agree": 6, "disagree": 0}, "on_each_pair's_order": {"agree": 15, "disagree": 0}, "mean_difference": 0.422, "mean_absolute_difference_as_percent_of_the_mean_size": 8.1, "mean_absolute_difference_in_changes_between_members_as_percent_of_their_mean_size": 7.6}, "r²SCAN against HSE06": {"on_each_member's_sign": {"agree": 6, "disagree": 0}, "on_each_pair's_order": {"agree": 15, "disagree": 0}, "mean_difference": 0.153, "mean_absolute_difference_as_percent_of_the_mean_size": 3.0, "mean_absolute_difference_in_changes_between_members_as_percent_of_their_mean_size": 6.0}}}]}